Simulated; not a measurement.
{"material": "amorphous Sb₃₅As₂₉S₃₆", "family": "infrared chalcogenide glasses", "design": {"base": "S", "second": "As", "second_percent": 29, "third": "Sb", "third_percent": 35, "fourth": null, "fourth_percent": 0}, "nominal_atomic_percent": {"As": 29.0, "S": 36.0, "Sb": 35.0}, "method": "One cell of this glass, which learned potentials quenched from the melt and DFT then relaxed. One cell's values scatter about the glass's. The melts were cooled under a load, which was chosen to bring six trial glasses near their measured densities. So fast a quench leaves more disorder than a real glass has, and the composition may really crystallise or unmix. VASP then calculated the cells in r²SCAN+rVV10 at one k-point, without spin. A learned potential proposes how the ions follow a strain or a field, and directions in which it slides are pinned. That can leave one cell's modulus a fifth too high. The moduli are Voigt's averages, an upper bound. Neighbours are counted within 0.4 Å of the sum of their covalent radii but not across four-membered rings, and their means are over the atoms. The mean bond length averages each kind of bond's median. The formation energy is from the elements' crystals and molecules, with no correction. The electrons' responses are plain r²SCAN's. The spectrum is of independent electrons on a finer mesh, with the empty bands raised by HSE06's shift. Tauc's line is fitted where α is 100,000 to 400,000 per cm. The index is at 1550 nm, from that spectrum alone. The index leaves out the defects' absorption, below the Tauc gap or under 0.25 eV in r²SCAN. A nearly gapless cell's index can be a fifth from the others'.", "check_against_measurements": {"summary": "Against measurements on chalcogenide films and glasses, this method's mean error, and its root-mean-square error in a change, were: density 3% low and 4% (32 cases, and 1 with no value); Young's modulus 14% low and 20% (32 cases); index 7% high and 11% (18 cases); dielectric constant κ 4% high and 24% (8 cases, and 2 with no value); Tauc gap 22% low and 29% (27 cases). Over amorphous materials of all sorts, they were 1% high and 2% for 50 bond lengths, and 1% high and 13% for 53 coordination numbers. Between like materials the Tauc gap did no better than predicting no change. There were too few cases to judge dielectric constant κ. No formation energy or thermal conductivity was compared.", "properties": {"density": {"bar": "met", "least_change_taken_as_resolved": "10%"}, "Young's modulus": {"bar": "missed, with an error in a change of 20%, against a bar of 13% and 44% for predicting no change", "least_change_taken_as_resolved": "22%"}, "refractive index": {"bar": "missed, with an error in a change of 11%, against a bar of 3.5% and 22% for predicting no change", "least_change_taken_as_resolved": "13%"}, "mean bond length": {"bar": "missed, with an error in a change of 2.7% among films, against a bar of 2% and 22% for predicting no change", "least_change_taken_as_resolved": "4%"}, "mean coordination number": {"bar": "missed, with an error in a change of 13% (15% among films), against a bar of 10% and 69% for predicting no change", "least_change_taken_as_resolved": "17%"}}, "failed": {"Tauc gap, between like materials": "an error in a change of 29%, against a bar of 9% and 24% for predicting no change"}}, "atoms_in_the_cell": {"As": 29, "S": 36, "Sb": 35}, "density_g_per_cm3": 4.654, "youngs_modulus_gpa": 25.503, "mean_coordination": 2.66, "mean_bond_length_angstrom": 2.54, "formation_energy_ev_per_atom": -0.052, "static_dielectric_constant": 23.702, "refractive_index": 3.825, "tauc_gap_ev": 0.915, "bulk_modulus_gpa": 21.841, "shear_modulus_gpa": 9.768, "electronic_dielectric_constant": 14.526, "hse06_gap_between_levels_at_gamma_ev": 0.704, "failures": [], "structure_from_the_learned_potential": {"cubic_cell_side_angstrom": 13.865, "positions_angstrom": {"As": [[3.701, 4.328, 5.554], [0.458, 2.895, 4.277], [1.898, 0.976, 4.803], [8.39, 9.578, 8.864], [6.678, 3.811, 11.149], [10.922, 11.484, 0.906], [7.895, 8.623, 6.611], [8.134, 10.487, 3.379], [9.454, 1.553, 13.189], [9.009, 12.426, 2.176], [8.744, 7.459, 10.075], [1.758, 5.205, 13.696], [3.498, 2.016, 6.372], [5.798, 9.837, 6.45], [2.899, 3.67, 9.896], [5.838, 2.823, 9.066], [5.881, 3.108, 3.476], [7.41, 12.57, 0.326], [2.83, 11.902, 9.101], [10.435, 9.275, 13.637], [10.84, 1.366, 1.424], [2.305, 4.351, 3.497], [0.264, 3.774, 6.573], [10.228, 5.612, 12.06], [12.005, 10.399, 2.841], [8.228, 2.772, 2.801], [1.867, 5.602, 6.633], [7.27, 1.19, 0.462], [8.877, 5.624, 8.493]], "S": [[2.627, 8.985, 7.483], [4.1, 3.071, 13.496], [12.09, 12.145, 9.242], [1.381, 12.414, 7.417], [11.731, 1.408, 7.639], [1.472, 11.499, 13.694], [7.308, 13.48, 10.793], [11.767, 3.408, 1.005], [1.829, 13.281, 10.607], [0.513, 9.285, 10.65], [12.729, 0.982, 11.389], [0.964, 1.739, 1.215], [3.628, 9.662, 11.378], [6.26, 6.695, 3.692], [5.064, 9.182, 1.005], [4.333, 13.603, 8.891], [3.827, 12.985, 2.068], [10.004, 6.331, 2.049], [10.952, 10.172, 11.651], [13.499, 6.048, 13.501], [2.767, 6.413, 12.075], [8.377, 2.456, 6.275], [9.502, 12.271, 6.858], [13.232, 5.492, 9.768], [5.559, 13.251, 5.351], [13.591, 9.185, 1.754], [11.748, 6.81, 5.681], [3.075, 8.142, 3.899], [5.029, 6.577, 8.943], [6.87, 5.837, 0.212], [6.341, 9.808, 9.784], [8.227, 9.312, 13.195], [10.946, 3.698, 4.536], [13.469, 9.781, 5.628], [11.472, 8.788, 8.574], [11.091, 0.387, 4.315]], "Sb": [[9.204, 12.907, 12.201], [3.495, 12.922, 13.482], [7.697, 4.664, 4.701], [13.123, 13.769, 0.747], [9.241, 3.72, 10.405], [1.837, 6.072, 9.6], [12.154, 8.144, 10.856], [8.595, 0.683, 4.547], [4.271, 7.686, 6.062], [5.133, 5.262, 2.006], [1.817, 8.791, 12.708], [13.612, 12.545, 3.335], [12.005, 5.158, 2.896], [7.888, 1.187, 8.47], [1.942, 2.808, 12.331], [13.435, 12.423, 11.301], [5.357, 10.685, 12.908], [5.695, 1.488, 12.124], [13.34, 7.926, 7.25], [11.498, 4.593, 6.745], [10.966, 0.414, 9.766], [12.583, 4.366, 11.977], [1.714, 10.701, 2.174], [1.127, 6.715, 4.194], [9.246, 4.536, 0.455], [5.617, 11.094, 4.129], [6.296, 12.712, 7.675], [11.821, 13.146, 6.382], [1.929, 10.635, 5.83], [6.415, 5.012, 7.634], [3.124, 1.5, 2.452], [9.758, 10.196, 5.506], [7.331, 8.159, 1.405], [1.549, 2.044, 8.25], [6.183, 7.595, 10.897]]}}, "structure_relaxed_by_dft": {"cubic_cell_side_angstrom": 13.938, "positions_angstrom": {"As": [[3.616, 4.401, 5.859], [0.549, 2.887, 4.332], [1.96, 0.946, 4.902], [8.421, 9.569, 8.988], [6.706, 3.868, 11.276], [10.889, 11.544, 0.846], [8.014, 8.656, 6.666], [8.204, 10.564, 3.465], [9.444, 1.565, 13.392], [9.059, 12.497, 2.204], [8.736, 7.408, 10.17], [1.655, 5.28, 0.063], [3.492, 2.0, 6.553], [5.87, 9.824, 6.477], [2.859, 3.582, 10.025], [5.829, 2.764, 9.254], [5.875, 3.289, 3.577], [7.348, 12.683, 0.445], [2.769, 11.869, 9.237], [10.496, 9.319, 13.596], [10.915, 1.446, 1.507], [2.531, 4.256, 3.666], [0.239, 3.698, 6.666], [10.33, 5.609, 12.063], [11.979, 10.431, 2.751], [8.176, 2.886, 2.809], [1.66, 5.657, 6.71], [7.259, 1.254, 0.64], [8.933, 5.57, 8.588]], "S": [[2.714, 8.972, 7.535], [4.065, 3.236, 13.623], [12.213, 12.339, 9.334], [1.244, 12.243, 7.603], [11.622, 1.472, 7.706], [1.47, 11.638, 13.709], [7.203, 13.585, 10.919], [11.968, 3.439, 0.959], [1.863, 13.355, 10.735], [0.577, 9.25, 10.682], [12.768, 1.137, 11.445], [0.99, 1.701, 1.349], [3.665, 9.64, 11.529], [6.367, 6.834, 3.61], [5.215, 9.173, 1.051], [4.285, 13.584, 8.917], [3.686, 12.872, 2.184], [10.288, 6.465, 2.005], [11.079, 10.273, 11.663], [13.56, 6.191, 13.481], [2.951, 6.488, 12.595], [8.315, 2.506, 6.376], [9.423, 12.375, 6.953], [13.283, 5.521, 9.603], [5.618, 13.316, 5.399], [13.471, 9.286, 1.497], [11.914, 6.797, 5.571], [3.217, 8.347, 3.858], [5.108, 6.556, 8.828], [7.07, 5.899, 0.218], [6.32, 9.773, 9.833], [8.28, 9.363, 13.097], [11.047, 3.722, 4.394], [13.692, 9.726, 5.438], [11.651, 9.048, 8.49], [11.054, 0.453, 4.424]], "Sb": [[9.083, 12.999, 12.334], [3.576, 12.903, 13.65], [7.71, 4.911, 4.683], [13.174, 13.886, 0.841], [9.264, 3.689, 10.521], [1.864, 5.955, 9.431], [12.249, 8.254, 10.763], [8.556, 0.809, 4.599], [4.285, 7.708, 6.0], [5.195, 5.369, 1.912], [1.813, 8.699, 12.828], [13.592, 12.535, 3.355], [12.229, 5.197, 2.849], [7.868, 1.121, 8.563], [1.871, 2.859, 12.434], [13.492, 12.666, 11.45], [5.397, 10.654, 13.014], [5.652, 1.639, 12.357], [13.447, 7.974, 7.161], [11.543, 4.58, 6.622], [10.964, 0.465, 9.865], [12.805, 4.465, 11.866], [1.565, 10.699, 2.067], [1.486, 6.719, 3.13], [9.497, 4.626, 0.484], [5.689, 11.13, 4.179], [6.275, 12.738, 7.732], [11.747, 13.254, 6.481], [2.016, 10.629, 5.888], [6.51, 4.85, 7.673], [3.182, 1.396, 2.53], [9.802, 10.336, 5.584], [7.517, 8.239, 1.315], [1.513, 1.952, 8.366], [6.14, 7.522, 10.88]]}}, "run_times": ["melt and quench on a learned NEP in LAMMPS, and an anneal on PET-MAD-S 1.6, 6 runs (100 atoms): 898 to 1,135 s each on 4 vCPUs (AMD EPYC).", "r²SCAN+rVV10 relaxation in VASP, 6 runs (100 atoms): 338 to 1,212 s each on 16 vCPUs (AMD EPYC, Intel Xeon).", "r²SCAN response to a field in VASP, 3 runs (100 atoms): 1,025 to 2,608 s each on 16 vCPUs (Intel Xeon).", "r²SCAN+rVV10 force constants in VASP, 2 runs (100 atoms): 380 to 629 s each on 16 vCPUs (AMD EPYC, Intel Xeon).", "r²SCAN+rVV10 elastic constants in VASP, 6 runs (100 atoms): 664 to 1,298 s each on 16 vCPUs (AMD EPYC).", "HSE06 levels in VASP, 4 runs (100 atoms): 133 to 241 s each on 16 vCPUs (AMD EPYC, Intel Xeon).", "r²SCAN optical spectrum in VASP, 4 runs (100 atoms): 347 to 428 s each on 16 vCPUs (AMD EPYC, Intel Xeon).", "r²SCAN response to a field in VASP, with no result: 99 s on 16 vCPUs (AMD EPYC)."]}